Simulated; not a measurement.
{"formula": "Na2BiInS4", "space_group": "P2/m", "property": "Bader charges", "method": {"name": "r²SCAN, with Bader's analysis of the density", "program": "our DFT code", "known_error": "In our tests on over 100 crystals, our DFT code's and VASP's mean charges of an element differed by 0.01 e in the median, and by about 0.3 e at most, in perchlorates, where our DFT code's match a calculation with all the electrons."}, "notes": ["A Bader charge is not an oxidation state: in a salt it's usually smaller, and in an alloy it also counts how the atoms share the space.", "Our own script averages the atoms' charges, and gives any maximum of the density on a bond between two like atoms of a non-metal or metalloid to those atoms.", "The values leave out spin–orbit coupling."], "caution": "The crystal's structure or ground state is in some doubt; see the notes after the results.", "structure": {"cell": {"a": 6.843, "b": 3.931, "c": 7.07, "beta": 108.7}, "sites": [["Na", "1a", 0, 0, 0], ["Na", "1e", 0.5, 0.5, 0], ["Bi", "1f", 0, 0.5, 0.5], ["In", "1g", 0.5, 0, 0.5], ["S", "2m", 0.2602, 0, 0.7335], ["S", "2n", 0.2728, 0.5, 0.2759]], "relaxed_in": "r²SCAN", "starting_structure": "a calculated one from the Alexandria database"}, "values": {"mean_charges_e": {"Na": 0.86, "Bi": 1.39, "In": 1.45, "S": -1.14}, "mean_basin_volumes_Å3": {"Na": 9.5, "Bi": 21.2, "In": 15.6, "S": 31.1}}, "ground_state": {"method": "r²SCAN", "program": "our DFT code", "energy_above_hull_meV_per_atom": 18, "magnetic_order": "none"}, "notes_on_the_results": {"notes": ["The remaining notes are on the crystal's structure and ground state.", "Spin–orbit coupling narrows the gap in r²SCAN little, if at all. In our tests on such compounds of Pb, Bi or Po, that gap was typically 20 to 30% narrower than HSE06's, which may itself be too wide."]}, "run_times": {"this_property": ["Our DFT code, r²SCAN single point with Bader charges (8 atoms, 240 k-points): 8 s on 4 vCPUs (AMD EPYC)."]}}